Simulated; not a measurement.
{"formula": "MnBr2", "space_group": "P-3m1", "property": "band gap", "method": {"name": "HSE06, without phonons or spin–orbit coupling", "program": "dft", "known_error": "We have no test on such salts of divalent manganese, and in our tests on ten ionic halides without moments, to which it gave 4 to 6 eV, HSE06 was 1.1 to 2.6 eV narrower than the measured band gap."}, "notes": ["Whether the gap is direct is judged in the zone of the magnetic cell, which is twice as large as the crystal's primitive cell and folds its bands.", "Excitations within a partly filled d shell can absorb light far below this gap.", "The remaining notes are on the crystal's structure and ground state.", "r²SCAN+U+rVV10 can choose the wrong magnetic order, or give one to a crystal that really has none."], "structure": {"cell": {"a": 3.861, "c": 6.243}, "sites": [["Mn", "1a", 0, 0, 0], ["Br", "2d", "1/3", "2/3", 0.243]], "relaxed_in": "r²SCAN+U+rVV10 (U = 1.7 eV on Mn)", "starting_structure": "a calculated one from the Materials Project"}, "values": {"band_gap_eV": 4.11, "gap_type": "indirect", "least_direct_gap_eV": 4.29, "sizes_of_the_largest_moments_within_atomic_spheres_μB": {"Mn": 4.57}}, "measured": ["Measured on MnBr2 (P-3m1): band gap 4.4 eV (film, 1 layer, 1.7 K, scanning tunnelling spectroscopy).", "Measured on MnBr2 (P-3m1): band gap 5.1 eV (film, 2 layers, 1.7 K, scanning tunnelling spectroscopy).", "Measured: ordered moment 5 μB (CdI2 type, for Mn).", "Measured: ordered moment 5 μB (trigonal, for Mn, 1.35 K)."], "ground_state": {"method": "r²SCAN+U+rVV10", "program": "dft", "energy_above_hull_meV_per_atom": 0, "band_gap_eV": 3.51, "magnetic_order": "antiferromagnetic"}, "run_times": {"this_property": ["HSE06 single point with band energies (6 atoms, 36 k-points, bands at 5 k-points, spin-polarised): 14 s on 16 vCPUs (AMD EPYC)."]}}